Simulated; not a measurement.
{"formula": "TiNb6Rh", "space_group": "Cmmm", "property": "orbital make-up of the electronic states", "method": {"name": "r²SCAN, with Löwdin's projections of the states", "program": "our DFT code", "known_error": "In our tests on 61 crystals, our DFT code and VASP agreed within 0.05 eV on a centre and 1 point on a share nine times in ten, but another choice of orbitals often changes a share by 10 to 60% of itself, and typically moves a centre by 0.1 eV, or by 0.3 for an early metal's d and 0.7 for a metal's p."}, "notes": ["Our DFT code projects the states on free atoms' orbitals, made orthogonal by Löwdin's method, and our own script averages over energy, so counts and shares are approximate.", "A shell's centre is the mean energy of the middle 80% of its filled states, over all its element's atoms, and its marks are the means around their 10% and 90% points. Its count includes its share of the bonds, so a formally empty shell has one too.", "Energies are from the Fermi level, and states are counted down to −12 eV, or −17 for Ti 3d and Nb 4d. A shell may have gaps between its marks, so its centre is a mean and needn't be a level. Weight in a distant band can pull a mark far out, and the centre too.", "Densities of states are of both spins, and are converged to about 5%, except beside narrow peaks and in dips. Those at the Fermi level are averaged over about 0.1 eV, so beside a steep edge they take in its tail.", "The rest of the states lies in shells that aren't named, such as most elements' outer s, or in no orbital, as between the atoms. Most metals' empty p shells aren't projected on, so their neighbours' counts and shares take in part of that weight."], "caution": "The crystal's structure or ground state is in some doubt; see the notes after the results.", "structure": {"cell": {"a": 6.545, "b": 9.119, "c": 4.606}, "sites": [["Ti", "2a", 0, 0, 0], ["Nb", "4e", 0.25, 0.25, 0], ["Nb", "4h", 0.2529, 0, 0.5], ["Nb", "4j", 0, 0.246, 0.5], ["Rh", "2b", 0.5, 0, 0]], "relaxed_in": "r²SCAN", "starting_structure": "a calculated one from the Alexandria database"}, "values": {"filled_shells": {"Ti 3d": {"electrons_per_atom": 2.8, "centre_eV": -1.28, "lower_mark_eV": -3.2, "upper_mark_eV": -0.2}, "Nb 4d": {"electrons_per_atom": 4.3, "centre_eV": -1.89, "lower_mark_eV": -3.8, "upper_mark_eV": -0.4}, "Rh 4d": {"electrons_per_atom": 8.1, "centre_eV": -3.31, "lower_mark_eV": -4.1, "upper_mark_eV": -1.6}}, "states_at_the_fermi_level_per_eV_per_atom": 1.03, "mean_states_per_eV_per_atom_in_ranges_from_the_fermi_level": {"−1.5 to 0 eV": 1.22, "−0.3 to 0 eV": 1.13, "0 to 0.3 eV": 0.89, "0 to 1.5 eV": 0.85}, "shares_at_the_fermi_level_percent": {"Nb 4d": 63, "Ti 3d": 19, "Rh 4d": 5, "the rest": 13}, "states_at_the_fermi_level_per_eV_per_atom_of_its_element": {"Ti 3d": 1.55, "Nb 4d": 0.87, "Rh 4d": 0.42}}, "ground_state": {"method": "r²SCAN", "program": "our DFT code", "energy_above_hull_meV_per_atom": 78, "magnetic_order": "ferromagnetic", "kind_of_order_is_decided_in_this_method": false}, "notes_on_the_results": {"notes": ["Within 1.5 eV of the Fermi level the density of states, per eV and atom and averaged over about 0.1 eV, is highest (1.35) at −0.60 eV. Within 1.5 eV of the Fermi level it is lowest (0.60) at +0.45 eV.", "The remaining notes are on the crystal's structure and ground state.", "The magnetic order is undecided, since the lowest states are too close to rank with confidence. DFT often gives a metal weak moments that the real one lacks, so this one's may not be real."]}, "run_times": {"this_property": ["Our DFT code, r²SCAN single point with density of states, 2 runs (8 atoms, 2,366-point k-mesh for the density of states, spin-polarised): 37 s (392 k-points) and 2.5 min (1,200 k-points) on 16 vCPUs."]}}